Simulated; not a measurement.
{"formula": "Ca2AuZn", "space_group": "Amm2", "property": "surface energy and work function", "of": {"face": "(0 0 1)", "terminations": ["Ca, with Au at 0.84 Å beneath it as cut", "Ca, with Zn at 0.87 Å beneath it as cut"]}, "method": {"name": "r²SCAN on a slab", "program": "dft", "known_error": "In our r²SCAN tests, work functions were 0.2 eV too low on average and up to 0.7 (37 faces of 16 crystals), and five elements' mean surface energies within 21% of measurement; compounds' are untested."}, "notes": ["The surface stress is rough: in our test on one face of a metal, it went from 0.8 to 1.9 N/m with the mesh and the thickness.", "The cut breaks 21.6 Ca–Ca (3.85 Å), 5.4 Ca–Au (3.19 Å) and 5.4 Ca–Zn (3.23 Å) bonds per nm², for the two new faces together.", "The slab's two sides differ, so its energy and stress are their means, and any pair of numbers is in the order of the terminations.", "The slab is bare and stoichiometric. A learned potential (PET-OMat) chose its cut and starting positions, from which r²SCAN relaxed it, with its middle held. A reconstruction may have been missed, and no other thickness was tried.", "The values leave out spin–orbit coupling."], "values": {"mean_surface_energy_J_per_m2": 0.55, "work_function_eV": [2.7, 2.7], "mean_tensile_surface_stress_averaged_over_directions_N_per_m": 0.6, "outer_atoms_move_out_from_slab_middle_A": [{"Ca": 0.01}, {"Ca": -0.07}]}, "structure": {"cell": {"a": 4.409, "b": 4.196, "c": 11.094}, "sites": [["Ca", "2a", 0, 0, 0], ["Ca", "2b", 0.5, 0, 0.2879], ["Au", "2a", 0, 0, 0.7123], ["Zn", "2b", 0.5, 0, 0.5788]], "relaxed_in": "r²SCAN", "starting_structure": "a calculated one from the Alexandria database", "slab": {"atoms": 12, "thickness_A": 16.6, "surface_cell": {"a": 4.2, "b": 4.41, "gamma": 90.0}}}, "ground_state": {"method": "r²SCAN", "program": "dft", "energy_above_hull_meV_per_atom": 21, "magnetic_order": "none"}, "run_times": {"this_property": ["The learned potential PET-OMat, first guess at the structure, which DFT may not use (4 atoms): 8 s on 4 vCPUs (AMD EPYC).", "The learned potential PET-OMat, screening and relaxations of candidate slabs, 3 runs (at most 112 atoms): from 21 s (1 face) to 86 s (12 faces) on 16 vCPUs, summing to 2.2 min.", "r²SCAN relaxation in a fixed cell, 4 runs (cell with vacuum, 4 steps): from 24 s (12 atoms, 81 k-points) to 82 s (32 atoms, 36 k-points) on 16 vCPUs, summing to 2.9 min.", "r²SCAN single point, 5 runs: from 19 s (12 atoms, 169 k-points, cell with vacuum) to 84 s (32 atoms, 65 k-points, cell with vacuum) on 16 vCPUs, summing to 3.7 min.", "r²SCAN single point, 3 runs (4 atoms): from 23 s (2,535 k-points) to 35 s (2,210 k-points) on 4 vCPUs (AMD EPYC), summing to 90 s.", "Together these used 2.5 vCPU-hours.", "These runs were for 4 cuts of its faces together."]}}